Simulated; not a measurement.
{"formula": "CoPt3", "space_group": "Pmmm", "property": "magnetocrystalline anisotropy and orbital moments", "method": {"name": "r²SCAN with spin–orbit coupling, in the projected form, by second variation, summed by tetrahedra", "program": "dft", "known_error": "On 20 ferromagnetic metals in our tests, given their measured structures and orders, it had the measured easy direction for 16 and the anisotropy constant within a factor of two for 10, but another order can reverse its sign. r²SCAN has no unique form for spins that can tilt. On 60 random magnets with small cells, in the DFT code but with smearing, older PAW data and coarser k-meshes, the spin–orbit part in its multicollinear form, which we trust less, differed from the projected form's by a median of 21%, and had the other sign for 6. In the projected form, second variation came within 10% of self-consistent runs for 56 of the 58 of those that had both."}, "notes": ["The anisotropy field is 2K/M, the magnetic hardness is √(K/μ₀M²), and the bound on the energy product is for a coercivity as large as that field.", "With so heavy an element, second variation can be a third off a self-consistent result.", "The anisotropy is for 0 K, and includes the dipolar energy. We haven't tested the orbital moments against measurements.", "An element's sites are numbered as they come in the structure.", "The remaining notes are on the crystal's structure and ground state.", "r²SCAN puts the magnetic metals Cr, Fe and Co too low in energy beside many of their compounds, so one that has been made can seem unstable, most of all where that element is among its competing phases.", "r²SCAN can give a metal moments that are too large, or that the real one lacks, and can choose the wrong order."], "structure": {"cell": {"a": 2.719, "b": 3.862, "c": 5.502}, "sites": [["Co", "1a", 0, 0, 0], ["Pt", "1c", 0, 0, 0.5], ["Pt", "2t", 0.5, 0.5, 0.2396]], "relaxed_in": "r²SCAN", "starting_structure": "a calculated one from the Alexandria database"}, "values": {"anisotropy_constant_MJ_per_m3": 3.17, "anisotropy_energy_meV_per_magnetic_atom": 1.1, "easy_axis": "b", "hard_axis": "a", "direction_is_clear_of_the_k_point_error": true, "anisotropy_field_T": 13, "magnetic_hardness_parameter": 3.19, "bound_on_the_energy_product_kJ_per_m3": 78, "spin_magnetisation_T": 0.63, "orbital_moments_μB": {"spins along b": {"Co": 0.09, "Pt1": 0.073, "Pt2": 0.066}, "spins along c": {"Co": 0.06, "Pt1": 0.062, "Pt2": 0.075}}}, "measured": ["Measured on CoPt3 (phase not stated): magnetic anisotropy constant 0.38 MJ/m³ (uniaxial perpendicular Ku, polycrystalline MBE film grown on silica at 300 C).", "Measured on CoPt3 (Pm-3m): saturation magnetisation 0.377 T."], "ground_state": {"method": "r²SCAN", "program": "dft", "energy_above_hull_meV_per_atom": 54, "magnetic_order": "ferromagnetic"}, "notes_on_the_results": {"notes": ["Spin–orbit coupling is added to the collinear state by second variation. In r²SCAN the spin moments within atomic spheres are Co 2.27, Pt1 0.30, Pt2 0.35 μB. The magnetic atoms are taken to be those of Co.", "The easiest direction is b. Spins along c cost 1.14 meV per magnetic atom more, and along a, the hardest, 1.90. The barrier between the first two is K = 3.17 MJ/m³, to within about 0.19 from the k-points and how they are summed.", "In meV per magnetic atom, the energy along c less that along b is made of +1.00 from spin–orbit coupling in second variation with smearing, +0.14 from removing the smearing and +0.01 from the dipolar fields between the atoms (without a sample's shape). Half the change in each element's spin–orbit energy is Co +0.49, Pt +0.54. That splits what two elements cause together equally between them, and would add up to the first part if second order were exact.", "Orbital moments are means over a site's atoms, projected on orthogonalised (Löwdin) atomic orbitals, in second variation, and positive where parallel to the atom's spin.", "The dipolar part is summed over the spin density of the run without spin–orbit coupling. It leaves out each atom's field on itself, taking an atom to be all the points that lie nearest to it.", "In its projected form, r²SCAN sees the spin density only along the direction that is being tested, so a tilt of the spins away from that direction has no exchange field.", "The finest k-mesh has 24,192 points. The directions' energies are summed on it by tetrahedra, which have no smearing but converge more slowly with the k-mesh. The density, the spin and orbital moments and the elements' shares have a Gaussian smearing of 0.1 eV. The PAW data and the cutoff, of 627 eV, are the defaults of the DFT code.", "The remaining notes are on the crystal's structure and ground state.", "The crystal lies 54 meV per atom above another structure of this formula, a measured one (COD 1524398) in space group Pm-3m."]}, "run_times": {"this_property": ["r²SCAN single point (4 atoms, 896 k-points, spin-polarised): 33 s on 4 vCPUs (Intel Xeon).", "NumPy and SciPy, dipolar sum over the spin density: 2 s on 4 vCPUs (Intel Xeon).", "r²SCAN single point with force-theorem magnetic anisotropy, continued from the converged state, 2 runs (4 atoms, 896 k-points, spin-polarised): 3.1 min (7,168-point k-mesh for the non-self-consistent bands) and 5.0 min (24,192-point k-mesh for the non-self-consistent bands) on 4 vCPUs (Intel Xeon).", "Together these used 35 vCPU-minutes."]}}